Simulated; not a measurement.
{"series": "Exchange of NEt2 in Zr(NEt2)4 with a co-reactant, in the gas", "what_changes": "the co-reactant", "about": "These values are gathered from the members' own records, and the series may have further members that aren't given here. A pair of members is compared in the methods that have both. The methods disagree on it if two put it in opposite orders, each by more than any stated margin, and it's otherwise too close to tell if one is within that margin. Signs are counted likewise. A percentage is null where the mean size is within the margin. Agreement between methods doesn't show that they're right.", "quantities": [{"quantity": "the reaction's enthalpy at 298 K, in kJ/mol", "methods_and_checks": ["Single points, in Gaussian bases, on PBE0-D3(BJ) structures, with shared vibrational and spin–orbit terms. CCSD(T) is in a triple-zeta basis, with MP2's correction to quadruple zeta. A member may never have been made. The check that follows covers only the members that are marked as within it. On 30 measured exchange enthalpies (nearly all the mean, per ligand, of replacing all of a centre's halides, methyls or hydrides with HF or water), ωB97M-V is off by a mean of 5 kJ/mol (11%), and passes the marks that were set beforehand."], "members": [{"member": "HF, which leaves F on the centre and gives H–NEt2", "ωB97M-V": -131.4, "PBE0-D3(BJ)": -124.3, "r²SCAN-D4": -136.9, "ωB97M(2)": -128.6}, {"member": "NH3, which leaves NH2 on the centre and gives H–NEt2", "ωB97M-V": -2.3, "PBE0-D3(BJ)": 0.8, "r²SCAN-D4": -4.9, "ωB97M(2)": -0.7}, {"member": "H2O, which leaves OH on the centre and gives H–NEt2", "ωB97M-V": -67.3, "PBE0-D3(BJ)": -59.6, "r²SCAN-D4": -67.8, "ωB97M(2)": -64.5}, {"member": "H2S, which leaves SH on the centre and gives H–NEt2", "ωB97M-V": -55.2, "PBE0-D3(BJ)": -60.4, "r²SCAN-D4": -59.7, "ωB97M(2)": -58.3}], "agreement": {"margin": 4.0, "all methods": {"on_each_member's_sign": {"agree": 3, "disagree": 0, "too_close_to_tell": 1}, "on_each_pair's_order": {"agree": 5, "disagree": 0, "too_close_to_tell": 1}}, "PBE0-D3(BJ) against ωB97M-V": {"on_each_member's_sign": {"agree": 3, "disagree": 0, "too_close_to_tell": 1}, "on_each_pair's_order": {"agree": 5, "disagree": 0, "too_close_to_tell": 1}, "mean_difference": 3.18, "mean_absolute_difference_as_percent_of_the_mean_size": 9.0, "mean_absolute_difference_in_changes_between_members_as_percent_of_their_mean_size": 10.7}, "r²SCAN-D4 against ωB97M-V": {"on_each_member's_sign": {"agree": 3, "disagree": 0, "too_close_to_tell": 1}, "on_each_pair's_order": {"agree": 6, "disagree": 0}, "mean_difference": -3.28, "mean_absolute_difference_as_percent_of_the_mean_size": 5.1, "mean_absolute_difference_in_changes_between_members_as_percent_of_their_mean_size": 4.2}, "ωB97M(2) against ωB97M-V": {"on_each_member's_sign": {"agree": 3, "disagree": 0, "too_close_to_tell": 1}, "on_each_pair's_order": {"agree": 6, "disagree": 0}, "mean_difference": 1.03, "mean_absolute_difference_as_percent_of_the_mean_size": 4.0, "mean_absolute_difference_in_changes_between_members_as_percent_of_their_mean_size": 4.7}}}, {"quantity": "the saddle point's enthalpy over the separate reactants at 298 K, in kJ/mol", "methods_and_checks": ["Single points, in Gaussian bases, on PBE0-D3(BJ) structures, with shared vibrational and spin–orbit terms. CCSD(T) is in a triple-zeta basis, with MP2's correction to quadruple zeta. A member may never have been made. The check that follows covers only the members that are marked as within it. A check on 9 measured activation energies (of β-hydride elimination from alkyls of B, Al and Ga, and of the decay of SiH4, Si2H6 and GeH4) missed its marks, as only 5 gave a saddle in PBE0. With ωB97M-V added for such saddles, 9 of the same cases give one, and ωB97M-V is off by a mean of 10 kJ/mol (6.3%), and most on Si2H6, whose saddle lies under its products. Its changes between like molecules are 83% off, and too few are clear for a verdict. Any complex of the two reactants isn't calculated here. Where a Lewis acid meets a base such as NH3 or H2O, the barrier from their complex can be higher by 100 kJ/mol or more."], "members": [{"member": "HF, which leaves F on the centre and gives H–NEt2", "note": "The saddle lies below the separate reactants, which first bind to each other.", "ωB97M-V": -42.6, "PBE0-D3(BJ)": -46.8, "r²SCAN-D4": -55.4, "ωB97M(2)": -40.4}, {"member": "NH3, which leaves NH2 on the centre and gives H–NEt2", "ωB97M-V": 18.0, "PBE0-D3(BJ)": 15.6, "r²SCAN-D4": 14.2, "ωB97M(2)": 20.6}, {"member": "H2O, which leaves OH on the centre and gives H–NEt2", "note": "The saddle lies below the separate reactants, which first bind to each other.", "ωB97M-V": -23.0, "PBE0-D3(BJ)": -21.7, "r²SCAN-D4": -27.0, "ωB97M(2)": -20.2}, {"member": "H2S, which leaves SH on the centre and gives H–NEt2", "ωB97M-V": 4.9, "PBE0-D3(BJ)": -9.2, "r²SCAN-D4": -9.5, "ωB97M(2)": 3.8}], "agreement": {"margin": 4.0, "all methods": {"on_each_member's_sign": {"agree": 3, "disagree": 1}, "on_each_pair's_order": {"agree": 6, "disagree": 0}}, "PBE0-D3(BJ) against ωB97M-V": {"on_each_member's_sign": {"agree": 3, "disagree": 1}, "on_each_pair's_order": {"agree": 6, "disagree": 0}, "mean_difference": -4.85, "mean_absolute_difference_as_percent_of_the_mean_size": 24.9, "mean_absolute_difference_in_changes_between_members_as_percent_of_their_mean_size": 22.9}, "r²SCAN-D4 against ωB97M-V": {"on_each_member's_sign": {"agree": 3, "disagree": 1}, "on_each_pair's_order": {"agree": 6, "disagree": 0}, "mean_difference": -8.75, "mean_absolute_difference_as_percent_of_the_mean_size": 39.5, "mean_absolute_difference_in_changes_between_members_as_percent_of_their_mean_size": 19.4}, "ωB97M(2) against ωB97M-V": {"on_each_member's_sign": {"agree": 3, "disagree": 0, "too_close_to_tell": 1}, "on_each_pair's_order": {"agree": 6, "disagree": 0}, "mean_difference": 1.63, "mean_absolute_difference_as_percent_of_the_mean_size": 9.8, "mean_absolute_difference_in_changes_between_members_as_percent_of_their_mean_size": 5.8}}}]}